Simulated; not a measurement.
{"formula": "La3CuAu", "space_group": "Cmcm", "property": "Mössbauer parameters", "of": {"nucleus": "197Au"}, "method": {"name": "r²SCAN", "program": "dft", "known_error": "Those of linear gold(I) were 11 to 38% too small, and those of square-planar gold(III) up to 1.9 mm/s off, most of all where the measured one is near zero. These runs use the DFT code's usual PAW data, as the ground state did."}, "notes": ["The hyperfine field rests on the calculated magnetic order, leaves out its orbital and dipolar parts, which can be as large, and isn't given as a value. It has hardly been tested at this nucleus, and may be several times off.", "Spin–orbit coupling is left out, which can move the gradients at and beside Au. In our tests it moved some heavy elements' by next to nothing, and Bi's in Bi₂Se₃ by over half.", "The gradients are those of the magnetic state, whose order, uneven filling of the orbitals or slight distortion can give a site a gradient or an asymmetry that the structure's symmetry forbids.", "The line was fitted to shifts from −1.47 to +2.45 mm/s, so one outside that range may be further off.", "The remaining notes are on the crystal's structure and ground state.", "r²SCAN can give a metal moments that are too large, or that the real one lacks, and can choose the wrong order."], "values": {"sites": {"Au": {"isomer_shift_mm_per_s": null, "quadrupole_splitting_mm_per_s": -0.19, "Vzz_1e21_V_per_m2": -1.78, "asymmetry": 0.17, "Vzz_axis": "along b", "contact_hyperfine_field_T": null}}}, "structure": {"cell": {"a": 5.309, "b": 20.107, "c": 5.318}, "sites": [["La", "4c", 0, 0.0692, 0.25], ["La", "4c", 0, 0.2492, 0.25], ["La", "4c", 0, 0.4288, 0.25], ["Cu", "4c", 0, 0.8467, 0.25], ["Au", "4c", 0, 0.6583, 0.25]], "relaxed_in": "r²SCAN", "starting_structure": "a calculated one from the Alexandria database"}, "ground_state": {"method": "r²SCAN", "program": "dft", "energy_above_hull_meV_per_atom": 64, "magnetic_order": "antiferromagnetic"}, "notes_on_the_results": {"notes": ["The parameters are for atoms at rest. Velocities are for the γ ray of 77.3 keV. The splitting has the sign of eQVzz, for the ground level's tabulated quadrupole moment Q of +547 mb (Stone, IAEA, INDC(NDS)-0833, 2021).", "At Au the isomer shift comes out as +6.83 mm/s.", "At Au, a coarser mesh of k-points changes the quadrupole splitting by 0.02 mm/s.", "At Au the calculation gives a contact hyperfine field of size 23.2 T.", "By Löwdin's projections in the DFT code, Au's d orbitals hold 9.56 electrons, and dxy + dx²−y² − (dxz + dyz)/2 − dz² is −0.01, with z along the axis of Vzz. These counts move charge from anions to cations, so they compare only between sites with like neighbours, and to about 0.03 electron. A positive imbalance makes Vzz more positive, but uneven p orbitals, which aren't counted, often outweigh it.", "The isomer shift is against a source in Pt, from the density at the nucleus by a straight line that is fitted to the measured shifts of 12 sites. It misses those by nearly a fifth of their range, so the shift isn't given as a value."]}, "run_times": {"this_property": ["r²SCAN single point with electric field gradients (20 atoms, 324 k-points, spin-polarised): 2.7 min on 16 vCPUs (Intel Xeon).", "r²SCAN single point with electric field gradients on a coarser k-mesh as a check (20 atoms, 160 k-points, spin-polarised): 3.0 min on 16 vCPUs (Intel Xeon).", "r²SCAN single point (20 atoms, 160 k-points, spin-polarised): 2.0 min on 16 vCPUs (AMD EPYC).", "Together these used 2.1 vCPU-hours."]}}